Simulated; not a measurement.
{"series": "Ions by the loss of NH2 from GeMe₄₋ₙ(NH2)ₙ, in the gas", "what_changes": "the number of Me ligands that NH2 replaces, n", "about": "These values are gathered from the members' own records, and the series may have further members that aren't given here. A pair of members is compared in the methods that have both. The methods disagree on it if two put it in opposite orders, each by more than any stated margin, and it's otherwise too close to tell if one is within that margin. Signs are counted likewise. A percentage is null where the mean size is within the margin. Agreement between methods doesn't show that they're right.", "quantities": [{"quantity": "the threshold at 0 K of dissociative attachment, with the electron on what is lost, in eV", "methods_and_checks": ["A threshold is the least energy that an electron has to bring for the parts at rest, with no barrier or resonance calculated, and a negative one means that the step gives out energy. Single points in PySCF, in a triple-zeta basis with diffuse functions (quadruple zeta for CCSD(T)), on ωB97X-D3(BJ) structures, with a shared spin–orbit shift and, unless the value is vertical, zero-point energy. A member may never have been made. Each ion has the lowest form that any start reached. Other isomers weren't searched for, and may lie lower. Thresholds of attachment aren't checked against measurements."], "members": [{"member": "e⁻ + GeMe3(NH2) → GeMe3 + NH2⁻", "ωB97M-V": 3.12, "PBE0-D3(BJ)": 3.12, "r²SCAN-D4": 3.02, "B2GP-PLYP-D3(BJ)": 3.13, "CCSD(T)": 3.13}, {"member": "e⁻ + GeMe2(NH2)2 → GeMe2(NH2) + NH2⁻", "ωB97M-V": 3.05, "PBE0-D3(BJ)": 3.05, "r²SCAN-D4": 2.93, "B2GP-PLYP-D3(BJ)": 3.07, "CCSD(T)": 3.08}, {"member": "e⁻ + GeMe(NH2)3 → GeMe(NH2)2 + NH2⁻", "ωB97M-V": 3.08, "PBE0-D3(BJ)": 3.06, "r²SCAN-D4": 2.93, "B2GP-PLYP-D3(BJ)": 3.1, "CCSD(T)": 3.11}, {"member": "e⁻ + Ge(NH2)4 → Ge(NH2)3 + NH2⁻", "ωB97M-V": 3.09, "PBE0-D3(BJ)": 3.07, "r²SCAN-D4": 2.92, "B2GP-PLYP-D3(BJ)": 3.12, "CCSD(T)": 3.14}], "agreement": {"margin": 0.05, "all methods": {"on_each_member's_sign": {"agree": 4, "disagree": 0}, "on_each_pair's_order": {"agree": 0, "disagree": 0, "too_close_to_tell": 6}}, "PBE0-D3(BJ) against ωB97M-V": {"on_each_member's_sign": {"agree": 4, "disagree": 0}, "on_each_pair's_order": {"agree": 1, "disagree": 0, "too_close_to_tell": 5}, "mean_difference": -0.01, "mean_absolute_difference_as_percent_of_the_mean_size": 0.3, "mean_absolute_difference_in_changes_between_members_as_percent_of_their_mean_size": null}, "r²SCAN-D4 against ωB97M-V": {"on_each_member's_sign": {"agree": 4, "disagree": 0}, "on_each_pair's_order": {"agree": 1, "disagree": 0, "too_close_to_tell": 5}, "mean_difference": -0.135, "mean_absolute_difference_as_percent_of_the_mean_size": 4.4, "mean_absolute_difference_in_changes_between_members_as_percent_of_their_mean_size": null}, "B2GP-PLYP-D3(BJ) against ωB97M-V": {"on_each_member's_sign": {"agree": 4, "disagree": 0}, "on_each_pair's_order": {"agree": 1, "disagree": 0, "too_close_to_tell": 5}, "mean_difference": 0.02, "mean_absolute_difference_as_percent_of_the_mean_size": 0.6, "mean_absolute_difference_in_changes_between_members_as_percent_of_their_mean_size": null}, "CCSD(T) against ωB97M-V": {"on_each_member's_sign": {"agree": 4, "disagree": 0}, "on_each_pair's_order": {"agree": 0, "disagree": 0, "too_close_to_tell": 6}, "mean_difference": 0.03, "mean_absolute_difference_as_percent_of_the_mean_size": 1.0, "mean_absolute_difference_in_changes_between_members_as_percent_of_their_mean_size": null}}}, {"quantity": "the threshold at 0 K of dissociative ionisation, in eV", "methods_and_checks": ["A threshold is the least energy that an electron has to bring for the parts at rest, with no barrier or resonance calculated, and a negative one means that the step gives out energy. Single points in PySCF, in a triple-zeta basis with diffuse functions (quadruple zeta for CCSD(T)), on ωB97X-D3(BJ) structures, with a shared spin–orbit shift and, unless the value is vertical, zero-point energy. A member may never have been made. Each ion has the lowest form that any start reached. Other isomers weren't searched for, and may lie lower. The check that follows covers only the members that are marked as within it. On 16 measured thresholds of dissociative ionisation (of halomethanes, three hydrides and three carbonyls), ωB97M-V is off by a mean of 0.25 eV (2.1%), which passes the limit of 3% that was set beforehand, as do its trends."], "members": [{"member": "e⁻ + GeMe3(NH2) → GeMe3⁺ + NH2 + 2 e⁻", "ωB97M-V": 10.02, "PBE0-D3(BJ)": 9.93, "r²SCAN-D4": 9.91, "B2GP-PLYP-D3(BJ)": 10.03, "CCSD(T)": 10.18}, {"member": "e⁻ + GeMe2(NH2)2 → GeMe2(NH2)⁺ + NH2 + 2 e⁻", "ωB97M-V": 9.64, "PBE0-D3(BJ)": 9.54, "r²SCAN-D4": 9.5, "B2GP-PLYP-D3(BJ)": 9.62, "CCSD(T)": 9.75}, {"member": "e⁻ + GeMe(NH2)3 → GeMe(NH2)2⁺ + NH2 + 2 e⁻", "ωB97M-V": 9.6, "PBE0-D3(BJ)": 9.5, "r²SCAN-D4": 9.46, "B2GP-PLYP-D3(BJ)": 9.58, "CCSD(T)": 9.7}, {"member": "e⁻ + Ge(NH2)4 → Ge(NH2)3⁺ + NH2 + 2 e⁻", "ωB97M-V": 9.79, "PBE0-D3(BJ)": 9.69, "r²SCAN-D4": 9.66, "B2GP-PLYP-D3(BJ)": 9.77, "CCSD(T)": 9.88}], "agreement": {"margin": 0.05, "all methods": {"on_each_member's_sign": {"agree": 4, "disagree": 0}, "on_each_pair's_order": {"agree": 5, "disagree": 0, "too_close_to_tell": 1}}, "PBE0-D3(BJ) against ωB97M-V": {"on_each_member's_sign": {"agree": 4, "disagree": 0}, "on_each_pair's_order": {"agree": 5, "disagree": 0, "too_close_to_tell": 1}, "mean_difference": -0.0975, "mean_absolute_difference_as_percent_of_the_mean_size": 1.0, "mean_absolute_difference_in_changes_between_members_as_percent_of_their_mean_size": 2.1}, "r²SCAN-D4 against ωB97M-V": {"on_each_member's_sign": {"agree": 4, "disagree": 0}, "on_each_pair's_order": {"agree": 5, "disagree": 0, "too_close_to_tell": 1}, "mean_difference": -0.13, "mean_absolute_difference_as_percent_of_the_mean_size": 1.3, "mean_absolute_difference_in_changes_between_members_as_percent_of_their_mean_size": 7.1}, "B2GP-PLYP-D3(BJ) against ωB97M-V": {"on_each_member's_sign": {"agree": 4, "disagree": 0}, "on_each_pair's_order": {"agree": 5, "disagree": 0, "too_close_to_tell": 1}, "mean_difference": -0.0125, "mean_absolute_difference_as_percent_of_the_mean_size": 0.2, "mean_absolute_difference_in_changes_between_members_as_percent_of_their_mean_size": 6.4}, "CCSD(T) against ωB97M-V": {"on_each_member's_sign": {"agree": 4, "disagree": 0}, "on_each_pair's_order": {"agree": 5, "disagree": 0, "too_close_to_tell": 1}, "mean_difference": 0.115, "mean_absolute_difference_as_percent_of_the_mean_size": 1.2, "mean_absolute_difference_in_changes_between_members_as_percent_of_their_mean_size": 15.6}}}, {"quantity": "the threshold at 0 K of dissociative attachment, with the electron on what remains, in eV", "methods_and_checks": ["A threshold is the least energy that an electron has to bring for the parts at rest, with no barrier or resonance calculated, and a negative one means that the step gives out energy. Single points in PySCF, in a triple-zeta basis with diffuse functions (quadruple zeta for CCSD(T)), on ωB97X-D3(BJ) structures, with a shared spin–orbit shift and, unless the value is vertical, zero-point energy. A member may never have been made. Each ion has the lowest form that any start reached. Other isomers weren't searched for, and may lie lower. Thresholds of attachment aren't checked against measurements."], "members": [{"member": "e⁻ + GeMe3(NH2) → GeMe3⁻ + NH2", "ωB97M-V": 2.57, "PBE0-D3(BJ)": 2.56, "r²SCAN-D4": 2.42, "B2GP-PLYP-D3(BJ)": 2.62, "CCSD(T)": 2.59}, {"member": "e⁻ + GeMe2(NH2)2 → GeMe2(NH2)⁻ + NH2", "ωB97M-V": 2.48, "PBE0-D3(BJ)": 2.49, "r²SCAN-D4": 2.35, "B2GP-PLYP-D3(BJ)": 2.54, "CCSD(T)": 2.52}, {"member": "e⁻ + GeMe(NH2)3 → GeMe(NH2)2⁻ + NH2", "ωB97M-V": 2.35, "PBE0-D3(BJ)": 2.36, "r²SCAN-D4": 2.22, "B2GP-PLYP-D3(BJ)": 2.41, "CCSD(T)": 2.41}, {"member": "e⁻ + Ge(NH2)4 → Ge(NH2)3⁻ + NH2", "ωB97M-V": 2.23, "PBE0-D3(BJ)": 2.23, "r²SCAN-D4": 2.1, "B2GP-PLYP-D3(BJ)": 2.3, "CCSD(T)": 2.3}], "agreement": {"margin": 0.05, "all methods": {"on_each_member's_sign": {"agree": 4, "disagree": 0}, "on_each_pair's_order": {"agree": 6, "disagree": 0}}, "PBE0-D3(BJ) against ωB97M-V": {"on_each_member's_sign": {"agree": 4, "disagree": 0}, "on_each_pair's_order": {"agree": 6, "disagree": 0}, "mean_difference": 0.0025, "mean_absolute_difference_as_percent_of_the_mean_size": 0.3, "mean_absolute_difference_in_changes_between_members_as_percent_of_their_mean_size": 6.1}, "r²SCAN-D4 against ωB97M-V": {"on_each_member's_sign": {"agree": 4, "disagree": 0}, "on_each_pair's_order": {"agree": 6, "disagree": 0}, "mean_difference": -0.135, "mean_absolute_difference_as_percent_of_the_mean_size": 5.6, "mean_absolute_difference_in_changes_between_members_as_percent_of_their_mean_size": 5.2}, "B2GP-PLYP-D3(BJ) against ωB97M-V": {"on_each_member's_sign": {"agree": 4, "disagree": 0}, "on_each_pair's_order": {"agree": 6, "disagree": 0}, "mean_difference": 0.06, "mean_absolute_difference_as_percent_of_the_mean_size": 2.5, "mean_absolute_difference_in_changes_between_members_as_percent_of_their_mean_size": 5.2}, "CCSD(T) against ωB97M-V": {"on_each_member's_sign": {"agree": 4, "disagree": 0}, "on_each_pair's_order": {"agree": 6, "disagree": 0}, "mean_difference": 0.0475, "mean_absolute_difference_as_percent_of_the_mean_size": 2.0, "mean_absolute_difference_in_changes_between_members_as_percent_of_their_mean_size": 14.8}}}]}